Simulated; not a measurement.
{"material": "amorphous SiO₂/largely crystalline HfO₂ with an oxide layer of 50% Al and 50% B", "family": "dipole layers between amorphous silica and largely crystalline hafnia", "design": {"dopant": "Al", "codopant": "B", "share": 50}, "added_cations_1e14_per_cm2": {"Al": 3.63, "B": 3.63}, "method": "Learned potentials made this structure. NEP89 quenched the two films, and PET-MAD relaxed them, and then, with every mass set to 25 u, melted the middle of the stack at 5000 K, held it at 3200 K for 4.5 ps, cooled it to 1400 K in 9 ps and then to 100 K, and relaxed it. r²SCAN at 500 eV (PAW, Γ point, dipole correction) then relaxed it for up to 12 steps, towards 0.12 eV/Å. Atoms tagged 0 stayed where the potentials put them, and those tagged 2 moved as one body. The undoped stacks' and crystalline oxides' values were calculated beforehand in the DFT code, with the same PAW files. A threshold shift is the vacuum step of a blank, which is the same stack with a layer of HfO₂, less this stack's.", "check_against_measurements": "This method missed its check: for six elements, differences between mean shifts were 0.32 V off, where 0.25 was allowed and predicting no change gives 0.44. That supports a large change's direction, and not its size. The other quantities are unchecked. Measured with Al alone, in other stacks: +40 mV for each 10¹⁴/cm² (Suarez-Segovia et al., IEEE Electron Device Letters), and +0.12 V for 0.56 nm of its oxide (Zheng et al., IEEE Transactions on Electron Devices, 2022). No measured shift was compared for B.", "limits": "There is no silicon channel, gate metal or fixed charge, and the layer was put at the interface by hand. The potentials have no explicit long-range electrostatics. PET-MAD's energies favour large dipoles more than r²SCAN's do, so it probably exaggerates differences between layers. The slab's free faces can set its gap. The melt's height is fixed by an assumed volume for each oxide, which the added thickness mostly repeats.", "note": "This is one small glass. Its step scatters from glass to glass by 0.6 to 1.2 V, depending on the layer, so only the mean of many is a prediction. A state's shares are as the DFT code divides it among the atoms, and another division would give other shares.", "zero_of_the_shifts": "The blank only adds HfO₂ to HfO₂, which should shift nothing, yet its vacuum step lies 0.26 ± 0.05 V from that of the stack with no layer, for an unknown cause. So the zero of these shifts is unsure by about that much, and those from the blank were mostly more negative than the measured ones.", "threshold_shift_of_all_cells_V": {"mean": 0.003, "standard_error": 0.094, "cells": 128, "mean_from_the_stack_with_no_layer": 0.268}, "r2SCAN": {"vacuum_step_hafnia_less_silica_eV": -2.18, "slab_gap_eV": 3.77, "highest_filled_state_shares": {"Si": 0.04, "O": 0.96, "Hf": 0.0, "Al": 0.0, "B": 0.0}, "lowest_empty_state_shares": {"Si": 0.0, "O": 0.38, "Hf": 0.62, "Al": 0.0, "B": 0.0}, "threshold_shift_V": 0.554, "largest_force_left_eV_per_angstrom": 0.093, "dopants": {"Al": {"effective_coordination_number": 3.83, "oxygen_bond_angstrom": 1.766, "share_of_its_oxygens_on_Si": 0.5, "share_of_its_oxygens_on_Hf": 0.36}, "B": {"effective_coordination_number": 3.16, "oxygen_bond_angstrom": 1.39, "share_of_its_oxygens_on_Si": 0.23, "share_of_its_oxygens_on_Hf": 0.54}}, "Si_O_Si_bridges": 42, "oxygens_on_one_Si": 12, "O_O_bonds": 0}, "structure_from_the_learned_potentials": {"cell_angstrom": [10.5, 10.5, 29.0], "elements": "Si Si O O Si O O Si O Si Si Si O O O O Si Si O O O O Si O O O O O Si O Si O O O O O Si O Si O Si O O O O O O O O O Si O Si Si Si Si O Si O O O O O Si Si O O O O O O Si O O O O O O Hf O O O O O Hf O O Hf O Hf O O Hf O O O Hf Hf O Hf Hf O O Hf O O O O Hf Hf O Hf Hf Hf O O O O Hf O O O O O O O Hf O Hf Hf O O Hf O O O O Hf Hf Hf O Hf O O O O O Al Al O O O B B B O O B Al O O O O Al", "tags": "10011110111001011101001010100101101010011100011111101000111000010011101011221221211222222111112112122221121222212121111222111111212221212121112211111111111111111111", "positions_angstrom": [[7.438, 5.02, 13.438], [10.06, 7.42, 6.546], [2.42, 7.739, 7.684], [3.505, 8.015, 10.026], [8.637, 10.21, 13.868], [1.008, 3.318, 9.951], [7.016, 5.933, 10.226], [6.4, 3.985, 7.092], [5.169, 9.852, 10.316], [0.913, 10.359, 14.7], [6.37, 1.082, 12.676], [7.18, 6.887, 6.24], [9.618, 8.591, 7.598], [9.826, 0.258, 14.853], [2.889, 2.609, 8.609], [0.714, 9.597, 10.464], [9.611, 3.889, 11.789], [7.544, 4.412, 9.852], [6.654, 5.325, 6.15], [2.375, 5.856, 13.342], [2.307, 5.9, 5.889], [6.117, 7.909, 5.509], [6.584, 6.419, 11.674], [0.992, 3.598, 7.083], [4.128, 4.161, 10.291], [8.722, 7.001, 5.68], [0.634, 7.643, 12.238], [6.251, 1.048, 8.656], [8.091, 9.01, 7.963], [7.793, 6.488, 12.771], [3.432, 8.661, 8.535], [2.091, 1.133, 10.796], [4.64, 4.891, 15.804], [0.709, 1.144, 8.53], [6.663, 3.322, 10.556], [4.889, 4.062, 7.662], [0.834, 6.232, 13.003], [2.571, 5.163, 8.363], [4.986, 8.916, 6.134], [8.055, 6.584, 17.442], [1.584, 0.188, 9.561], [9.33, 9.616, 12.497], [0.806, 8.001, 5.642], [0.138, 6.085, 7.307], [6.625, 2.439, 6.511], [2.077, 2.868, 12.754], [7.051, 0.813, 11.222], [1.387, 2.559, 17.857], [9.065, 4.285, 10.329], [8.391, 3.88, 12.873], [4.472, 8.661, 11.146], [2.778, 10.134, 8.527], [0.359, 9.223, 12.033], [1.266, 2.675, 8.418], [3.678, 4.028, 8.729], [6.469, 0.862, 7.032], [5.618, 7.646, 11.65], [1.343, 2.472, 11.357], [7.317, 4.985, 15.001], [7.447, 4.266, 8.292], [7.717, 10.283, 6.976], [4.834, 8.659, 7.74], [3.55, 8.438, 5.448], [6.566, 0.063, 9.908], [1.484, 5.181, 7.137], [7.299, 7.582, 7.726], [10.272, 2.406, 11.901], [7.722, 9.496, 9.46], [7.67, 0.985, 13.654], [5.354, 0.035, 6.107], [3.668, 9.018, 12.498], [2.321, 7.546, 6.07], [1.502, 1.287, 15.278], [5.345, 3.442, 19.644], [3.61, 4.424, 23.501], [6.055, 7.918, 23.549], [7.452, 0.936, 19.843], [6.375, 6.166, 21.737], [7.492, 0.919, 22.017], [4.932, 8.286, 19.582], [3.654, 6.163, 21.541], [6.957, 3.77, 17.85], [2.414, 7.877, 19.988], [8.909, 9.666, 21.54], [7.492, 4.418, 22.023], [8.863, 7.919, 23.498], [3.609, 0.919, 23.492], [2.243, 7.916, 22.019], [6.05, 0.914, 23.542], [1.22, 4.479, 18.246], [7.515, 4.509, 19.92], [3.937, 3.12, 17.347], [9.788, 9.41, 19.451], [4.178, 9.404, 14.815], [8.856, 0.921, 23.493], [2.552, 6.121, 18.112], [7.647, 8.489, 16.557], [10.157, 6.166, 23.126], [10.029, 0.972, 19.347], [2.243, 4.418, 22.023], [4.908, 9.664, 23.12], [6.374, 2.669, 21.735], [1.129, 9.667, 21.739], [3.943, 6.508, 19.505], [5.612, 5.594, 18.682], [6.054, 4.414, 23.552], [3.356, 8.765, 17.517], [8.902, 2.672, 21.541], [4.906, 6.165, 23.128], [2.24, 0.918, 22.021], [3.653, 2.674, 21.542], [8.833, 6.249, 19.304], [7.495, 7.916, 22.022], [0.202, 1.038, 17.386], [1.124, 6.166, 21.732], [9.082, 9.557, 17.627], [2.953, 7.078, 15.732], [6.384, 9.691, 17.393], [8.57, 2.575, 19.148], [8.861, 4.424, 23.498], [3.656, 9.664, 21.536], [1.123, 2.667, 21.731], [2.39, 0.979, 19.96], [4.694, 0.553, 19.131], [2.535, 4.257, 19.825], [10.401, 7.405, 18.894], [6.464, 5.423, 16.712], [7.9, 8.14, 19.824], [10.156, 9.666, 23.128], [1.53, 7.795, 17.221], [0.805, 7.914, 23.548], [0.799, 0.918, 23.55], [4.905, 2.667, 23.127], [9.144, 2.17, 17.326], [0.804, 4.414, 23.549], [0.56, 5.705, 16.635], [3.612, 7.917, 23.491], [3.113, 9.686, 19.363], [10.154, 2.667, 23.125], [6.254, 9.826, 19.298], [2.75, 3.865, 15.353], [3.691, 2.507, 19.31], [6.379, 9.665, 21.729], [8.902, 6.169, 21.54], [0.188, 5.04, 12.138], [1.091, 9.186, 15.798], [0.018, 6.292, 14.441], [3.165, 5.612, 14.846], [5.262, 3.601, 11.489], [0.243, 3.96, 14.986], [5.506, 10.295, 13.101], [5.928, 5.059, 12.531], [0.216, 5.265, 15.348], [4.427, 9.592, 13.519], [3.835, 3.822, 16.24], [1.256, 10.038, 13.16], [5.82, 7.371, 16.248], [6.271, 4.279, 19.052], [4.268, 8.251, 16.071], [9.932, 4.455, 19.104], [7.926, 9.021, 14.717], [5.423, 2.375, 12.722], [1.137, 9.654, 18.426], [1.54, 2.891, 14.428]]}, "structure_after_r2SCAN": {"cell_angstrom": [10.5, 10.5, 29.0], "elements": "Si Si O O Si O O Si O Si Si Si O O O O Si Si O O O O Si O O O O O Si O Si O O O O O Si O Si O Si O O O O O O O O O Si O Si Si Si Si O Si O O O O O Si Si O O O O O O Si O O O O O O Hf O O O O O Hf O O Hf O Hf O O Hf O O O Hf Hf O Hf Hf O O Hf O O O O Hf Hf O Hf Hf Hf O O O O Hf O O O O O O O Hf O Hf Hf O O Hf O O O O Hf Hf Hf O Hf O O O O O Al Al O O O B B B O O B Al O O O O Al", "tags": "10011110111001011101001010100101101010011100011111101000111000010011101011221221211222222111112112122221121222212121111222111111212221212121112211111111111111111111", "positions_angstrom": [[7.524, 5.158, 13.37], [10.06, 7.42, 6.546], [2.42, 7.739, 7.684], [3.507, 8.028, 10.029], [8.671, 10.386, 13.781], [1.003, 3.348, 9.924], [6.97, 5.996, 10.164], [6.4, 3.985, 7.092], [5.181, 9.875, 10.301], [0.939, 10.511, 14.596], [6.372, 1.172, 12.638], [7.18, 6.887, 6.24], [9.618, 8.591, 7.598], [9.858, 0.459, 14.761], [2.889, 2.609, 8.609], [0.703, 9.647, 10.399], [9.662, 3.983, 11.734], [7.549, 4.479, 9.838], [6.654, 5.325, 6.15], [2.444, 6.021, 13.176], [2.307, 5.9, 5.889], [6.117, 7.909, 5.509], [6.594, 6.499, 11.619], [0.992, 3.598, 7.083], [4.134, 4.183, 10.284], [8.722, 7.001, 5.68], [0.625, 7.754, 12.136], [6.251, 1.048, 8.656], [8.091, 9.01, 7.963], [7.857, 6.601, 12.646], [3.432, 8.661, 8.535], [2.098, 1.167, 10.778], [4.685, 5.1, 15.638], [0.709, 1.144, 8.53], [6.706, 3.393, 10.592], [4.889, 4.062, 7.662], [0.887, 6.346, 12.864], [2.571, 5.163, 8.363], [4.986, 8.916, 6.134], [8.045, 6.859, 17.293], [1.603, 0.215, 9.54], [9.341, 9.766, 12.422], [0.806, 8.001, 5.642], [0.138, 6.085, 7.307], [6.625, 2.439, 6.511], [2.122, 2.954, 12.688], [7.057, 0.866, 11.196], [1.382, 2.816, 17.673], [9.079, 4.39, 10.294], [8.474, 4.001, 12.851], [4.465, 8.707, 11.133], [2.778, 10.134, 8.527], [0.355, 9.329, 11.964], [1.266, 2.675, 8.418], [3.678, 4.028, 8.729], [6.469, 0.862, 7.032], [5.587, 7.69, 11.686], [1.361, 2.514, 11.323], [7.425, 5.203, 14.933], [7.447, 4.266, 8.292], [7.717, 10.283, 6.976], [4.834, 8.659, 7.74], [3.55, 8.438, 5.448], [6.581, 0.076, 9.902], [1.484, 5.181, 7.137], [7.299, 7.582, 7.726], [10.293, 2.486, 11.881], [7.73, 9.498, 9.465], [7.678, 1.142, 13.609], [5.354, 0.035, 6.107], [3.654, 9.145, 12.454], [2.321, 7.546, 6.07], [1.532, 1.432, 15.195], [5.282, 3.803, 19.522], [3.574, 4.729, 23.33], [6.019, 8.223, 23.377], [7.407, 1.242, 19.676], [6.338, 6.471, 21.565], [7.455, 1.223, 21.845], [4.911, 8.586, 19.441], [3.618, 6.468, 21.369], [6.915, 4.032, 17.724], [2.38, 8.174, 19.812], [8.872, 9.971, 21.368], [7.456, 4.722, 21.851], [8.826, 8.223, 23.326], [3.572, 1.224, 23.32], [2.207, 8.22, 21.847], [6.014, 1.218, 23.37], [1.177, 4.712, 18.107], [7.476, 4.832, 19.762], [3.972, 3.347, 17.2], [9.759, 9.719, 19.284], [4.058, 9.683, 14.752], [8.82, 1.225, 23.322], [2.531, 6.352, 17.986], [7.606, 8.746, 16.444], [10.12, 6.471, 22.954], [9.98, 1.268, 19.164], [2.207, 4.722, 21.851], [4.872, 9.969, 22.949], [6.337, 2.973, 21.563], [1.092, 9.972, 21.567], [3.931, 6.807, 19.34], [5.601, 5.911, 18.514], [6.018, 4.718, 23.381], [3.328, 8.967, 17.39], [8.866, 2.976, 21.369], [4.869, 6.47, 22.957], [2.204, 1.223, 21.849], [3.617, 2.979, 21.37], [8.81, 6.544, 19.152], [7.459, 8.221, 21.85], [0.15, 1.32, 17.196], [1.088, 6.47, 21.56], [9.035, 9.85, 17.474], [2.959, 7.249, 15.6], [6.333, 9.96, 17.237], [8.526, 2.891, 18.963], [8.824, 4.729, 23.327], [3.62, 9.969, 21.364], [1.087, 2.972, 21.56], [2.346, 1.28, 19.794], [4.651, 0.85, 18.959], [2.477, 4.516, 19.677], [10.383, 7.686, 18.727], [6.467, 5.679, 16.566], [7.881, 8.427, 19.659], [10.119, 9.97, 22.956], [1.495, 7.998, 17.118], [0.769, 8.219, 23.377], [0.763, 1.223, 23.378], [4.869, 2.971, 22.956], [9.119, 2.486, 17.148], [0.767, 4.719, 23.377], [0.517, 5.923, 16.52], [3.576, 8.222, 23.319], [3.066, 9.983, 19.186], [10.118, 2.972, 22.954], [6.208, 10.139, 19.132], [2.802, 4.06, 15.195], [3.675, 2.788, 19.155], [6.343, 9.97, 21.557], [8.866, 6.473, 21.368], [0.266, 5.122, 12.032], [1.063, 9.303, 15.65], [0.072, 6.41, 14.296], [3.212, 5.81, 14.688], [5.283, 3.678, 11.479], [0.293, 4.103, 14.931], [5.538, 10.368, 13.069], [5.988, 5.144, 12.516], [0.239, 5.423, 15.238], [4.389, 9.763, 13.46], [3.876, 4.034, 16.085], [1.258, 10.172, 13.062], [5.795, 7.616, 16.083], [6.232, 4.594, 18.911], [4.221, 8.465, 15.938], [9.89, 4.721, 18.966], [7.974, 9.182, 14.611], [5.404, 2.446, 12.697], [1.105, 9.95, 18.252], [1.579, 3.041, 14.351]]}, "run_times": ["melt and quench of 2 cells with the learned potential PET-MAD, 64 runs (164 atoms): 2,103 to 6,297 s each on 4 vCPUs (AMD EPYC, Intel Xeon).", "r²SCAN relaxation, 128 runs (164 atoms): 118 to 925 s each on 16 vCPUs (AMD EPYC, Intel Xeon).", "HSE06 single point, 4 runs (164 atoms): 369 to 558 s each on 16 vCPUs (AMD EPYC)."]}